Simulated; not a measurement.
{"material": "amorphous SiO₂/largely crystalline HfO₂ with an oxide layer of 50% La and 50% Ra", "family": "dipole layers between amorphous silica and largely crystalline hafnia", "design": {"dopant": "La", "codopant": "Ra", "share": 50}, "added_cations_1e14_per_cm2": {"La": 3.63, "Ra": 3.63}, "method": "Learned potentials made this structure. NEP89 quenched the two films, and PET-MAD relaxed them, and then, with every mass set to 25 u, melted the middle of the stack at 5000 K, held it at 3200 K for 4.5 ps, cooled it to 1400 K in 9 ps and then to 100 K, and relaxed it. r²SCAN at 500 eV (PAW, Γ point, dipole correction) then relaxed it for up to 12 steps, towards 0.12 eV/Å. Atoms tagged 0 stayed where the potentials put them, and those tagged 2 moved as one body. The undoped stacks' and crystalline oxides' values were calculated beforehand in the DFT code, with the same PAW files. A threshold shift is the vacuum step of a blank, which is the same stack with a layer of HfO₂, less this stack's.", "check_against_measurements": "This method missed its check: for six elements, differences between mean shifts were 0.32 V off, where 0.25 was allowed and predicting no change gives 0.44. That supports a large change's direction, and not its size. The other quantities are unchecked. No measured shift was compared for Ra.", "limits": "There is no silicon channel, gate metal or fixed charge, and the layer was put at the interface by hand. The potentials have no explicit long-range electrostatics. PET-MAD's energies favour large dipoles more than r²SCAN's do, so it probably exaggerates differences between layers. The slab's free faces can set its gap. The melt's height is fixed by an assumed volume for each oxide, which the added thickness mostly repeats.", "note": "This is one small glass. Its step scatters from glass to glass by 0.6 to 1.2 V, depending on the layer, so only the mean of many is a prediction. A state's shares are as the DFT code divides it among the atoms, and another division would give other shares.", "zero_of_the_shifts": "The blank only adds HfO₂ to HfO₂, which should shift nothing, yet its vacuum step lies 0.26 ± 0.05 V from that of the stack with no layer, for an unknown cause. So the zero of these shifts is unsure by about that much, and those from the blank were mostly more negative than the measured ones.", "threshold_shift_of_all_cells_V": {"mean": -1.103, "standard_error": 0.084, "cells": 127, "mean_from_the_stack_with_no_layer": -0.842}, "r2SCAN": {"vacuum_step_hafnia_less_silica_eV": -0.961, "slab_gap_eV": 4.115, "highest_filled_state_shares": {"O": 0.93, "Si": 0.0, "Hf": 0.02, "La": 0.04, "Ra": 0.01}, "lowest_empty_state_shares": {"O": 0.55, "Si": 0.02, "Hf": 0.31, "La": 0.08, "Ra": 0.04}, "threshold_shift_V": -0.631, "largest_force_left_eV_per_angstrom": 0.101, "dopants": {"La": {"effective_coordination_number": 4.35, "oxygen_bond_angstrom": 2.35, "share_of_its_oxygens_on_Si": 0.5, "share_of_its_oxygens_on_Hf": 0.5}, "Ra": {"effective_coordination_number": 6.04, "oxygen_bond_angstrom": 2.823, "share_of_its_oxygens_on_Si": 0.08, "share_of_its_oxygens_on_Hf": 0.88}}, "Si_O_Si_bridges": 44, "oxygens_on_one_Si": 8, "O_O_bonds": 0}, "structure_from_the_learned_potentials": {"cell_angstrom": [10.5, 10.5, 30.0], "elements": "O O O Si O Si O Si O O O Si Si O Si O Si O O Si O O O Si Si O O O Si Si O Si O Si O Si O Si O Si O O Si O Si O O O O Si O O O O O O O O O O Si O Si O Si O O O O O Si O O O O O Hf O Hf Hf Hf Hf O O O O Hf O O Hf O O Hf O O Hf O O Hf O O O Hf O O O O Hf O Hf Hf O O O Hf O Hf O Hf O Hf O O Hf O O O O O O O O O O Hf Hf O Hf O Hf O O Hf O O O La O La O Ra O O Ra O Ra La Ra O O La O", "tags": "000101100101110000010110110111000110101010011011010010101100001101010001111121112211212122222212221121112121221222111212111222212112112122122112111111111111111111", "positions_angstrom": [[5.747, 2.725, 7.757], [1.735, 3.892, 5.788], [0.318, 4.396, 7.935], [6.324, 2.937, 9.246], [6.294, 5.914, 7.617], [4.532, 3.94, 11.618], [1.562, 4.062, 10.304], [0.259, 4.372, 6.307], [9.318, 0.576, 5.527], [3.498, 7.159, 13.327], [5.131, 6.697, 5.521], [0.19, 1.099, 11.619], [0.647, 5.029, 9.377], [1.941, 4.689, 13.024], [8.843, 1.992, 6.187], [10.344, 5.91, 5.904], [7.461, 5.685, 8.719], [9.013, 8.357, 6.167], [1.593, 8.544, 7.891], [0.267, 7.9, 11.82], [6.5, 4.325, 5.566], [5.729, 9.243, 9.83], [3.291, 2.885, 11.866], [5.953, 2.95, 6.168], [1.651, 7.965, 9.379], [9.811, 5.275, 10.262], [3.918, 0.04, 8.754], [3.832, 5.461, 11.445], [2.687, 6.078, 12.475], [4.321, 8.992, 9.063], [9.634, 3.344, 5.697], [9.035, 6.769, 6.369], [1.346, 0.962, 8.559], [1.794, 3.537, 11.815], [7.517, 10.127, 11.495], [6.416, 5.857, 5.988], [0.499, 8.581, 10.348], [2.049, 9.017, 6.408], [6.566, 1.449, 9.884], [10.226, 0.905, 8.59], [7.412, 6.397, 10.193], [4.352, 7.884, 7.86], [3.193, 3.701, 6.516], [1.484, 6.385, 9.135], [8.682, 5.951, 11.187], [0.735, 9.336, 5.551], [3.118, 8.404, 10.052], [7.654, 9.75, 14.145], [9.304, 1.963, 7.756], [6.142, 0.094, 10.745], [8.743, 6.346, 7.941], [9.842, 10.011, 7.863], [0.547, 2.611, 12.232], [4.4, 3.028, 5.603], [0.618, 8.75, 13.123], [3.531, 5.275, 6.997], [5.228, 3.645, 10.202], [4.99, 0.255, 11.856], [7.236, 1.981, 5.852], [2.794, 10.474, 6.516], [9.833, 9.723, 6.263], [7.792, 6.409, 5.413], [8.062, 0.23, 12.897], [7.198, 1.534, 13.405], [3.943, 6.858, 6.624], [9.913, 1.13, 10.177], [7.516, 4.09, 9.036], [9.631, 0.556, 12.738], [2.828, 7.73, 5.81], [3.059, 2.506, 7.639], [2.815, 0.906, 7.868], [9.264, 7.321, 11.863], [10.264, 7.118, 15.578], [1.151, 5.171, 19.863], [9.829, 5.122, 17.598], [2.004, 8.141, 20.873], [0.448, 5.691, 24.156], [7.376, 2.79, 18.487], [10.033, 4.104, 19.282], [6.151, 0.511, 14.922], [2.199, 8.356, 23.052], [7.446, 5.692, 24.156], [9.99, 9.998, 16.286], [2.056, 8.053, 16.326], [7.448, 6.944, 22.573], [5.8, 0.825, 19.482], [9.197, 8.355, 23.055], [5.734, 2.964, 20.986], [7.445, 4.22, 22.769], [5.694, 3.104, 23.059], [0.446, 9.47, 22.769], [9.195, 4.544, 24.584], [7.448, 0.439, 24.162], [7.445, 1.693, 22.581], [8.409, 0.306, 19.691], [0.447, 0.438, 24.163], [5.702, 9.792, 24.584], [2.197, 4.542, 24.586], [2.959, 4.56, 19.189], [0.182, 2.398, 18.37], [7.45, 9.473, 22.765], [5.64, 8.475, 20.884], [7.5, 9.102, 20.205], [9.487, 2.808, 15.347], [5.692, 1.736, 24.535], [6.737, 6.038, 14.736], [2.195, 6.984, 24.524], [0.204, 6.969, 20.452], [5.697, 6.987, 24.526], [3.946, 5.692, 24.155], [3.592, 9.451, 16.314], [3.943, 4.218, 22.766], [9.195, 9.79, 24.587], [9.198, 1.734, 24.535], [0.798, 6.44, 17.141], [9.256, 8.426, 20.945], [5.611, 1.818, 17.63], [2.194, 1.732, 24.537], [0.633, 8.931, 15.161], [5.694, 4.546, 24.581], [4.09, 1.699, 20.452], [3.907, 6.211, 19.604], [3.283, 10.436, 20.091], [2.195, 3.101, 23.061], [0.446, 6.943, 22.571], [3.947, 6.944, 22.571], [2.199, 9.79, 24.582], [4.879, 9.416, 14.784], [9.199, 6.985, 24.528], [4.193, 8.647, 18.043], [0.402, 7.667, 18.607], [0.447, 1.692, 22.579], [2.54, 2.994, 20.69], [4.111, 0.847, 16.68], [9.195, 3.104, 23.06], [3.81, 8.364, 19.939], [3.944, 1.693, 22.579], [5.7, 8.356, 23.052], [9.189, 5.678, 20.301], [3.949, 0.439, 24.162], [3.951, 9.472, 22.768], [9.105, 2.965, 20.816], [7.42, 1.955, 20.318], [0.447, 4.218, 22.769], [8.051, 5.103, 12.358], [7.393, 7.833, 18.843], [3.126, 9.708, 12.686], [1.593, 0.369, 11.606], [8.984, 1.432, 16.999], [5.509, 4.173, 12.855], [0.642, 0.388, 20.187], [6.837, 0.193, 16.744], [1.419, 6.752, 11.748], [1.615, 2.762, 15.624], [2.222, 4.928, 17.347], [7.797, 7.892, 16.332], [5.945, 6.557, 12.877], [6.595, 5.654, 20.21], [6.129, 2.445, 15.745], [4.233, 2.964, 18.658], [7.634, 3.808, 14.306], [2.206, 10.263, 14.911]]}, "structure_after_r2SCAN": {"cell_angstrom": [10.5, 10.5, 30.0], "elements": "O O O Si O Si O Si O O O Si Si O Si O Si O O Si O O O Si Si O O O Si Si O Si O Si O Si O Si O Si O O Si O Si O O O O Si O O O O O O O O O O Si O Si O Si O O O O O Si O O O O O Hf O Hf Hf Hf Hf O O O O Hf O O Hf O O Hf O O Hf O O Hf O O O Hf O O O O Hf O Hf Hf O O O Hf O Hf O Hf O Hf O O Hf O O O O O O O O O O Hf Hf O Hf O Hf O O Hf O O O La O La O Ra O O Ra O Ra La Ra O O La O", "tags": "000101100101110000010110110111000110101010011011010010101100001101010001111121112211212122222212221121112121221222111212111222212112112122122112111111111111111111", "positions_angstrom": [[5.747, 2.725, 7.757], [1.735, 3.892, 5.788], [0.318, 4.396, 7.935], [6.338, 2.932, 9.246], [6.294, 5.914, 7.617], [4.534, 3.919, 11.618], [1.513, 4.01, 10.294], [0.259, 4.372, 6.307], [9.318, 0.576, 5.527], [3.424, 7.078, 13.346], [5.131, 6.697, 5.521], [0.243, 1.022, 11.578], [0.639, 5.025, 9.384], [1.927, 4.609, 13.009], [8.843, 1.992, 6.187], [10.344, 5.91, 5.904], [7.461, 5.685, 8.719], [9.013, 8.357, 6.167], [1.593, 8.544, 7.891], [0.293, 7.852, 11.78], [6.5, 4.325, 5.566], [5.766, 9.243, 9.755], [3.301, 2.839, 11.811], [5.953, 2.95, 6.168], [1.68, 7.925, 9.359], [9.799, 5.318, 10.246], [3.918, 0.04, 8.754], [3.801, 5.413, 11.422], [2.656, 6.002, 12.456], [4.338, 8.995, 9.048], [9.634, 3.344, 5.697], [9.035, 6.769, 6.369], [1.346, 0.962, 8.559], [1.798, 3.469, 11.788], [7.608, 10.071, 11.359], [6.416, 5.857, 5.988], [0.513, 8.523, 10.306], [2.049, 9.017, 6.408], [6.609, 1.438, 9.842], [10.226, 0.905, 8.59], [7.408, 6.431, 10.162], [4.352, 7.884, 7.86], [3.193, 3.701, 6.516], [1.531, 6.345, 9.105], [8.656, 5.994, 11.174], [0.735, 9.336, 5.551], [3.145, 8.38, 10.037], [7.723, 9.541, 13.993], [9.304, 1.963, 7.756], [6.216, 0.066, 10.686], [8.743, 6.346, 7.941], [9.842, 10.011, 7.863], [0.582, 2.516, 12.227], [4.4, 3.028, 5.603], [0.737, 8.72, 13.032], [3.531, 5.275, 6.997], [5.252, 3.628, 10.208], [5.084, 0.204, 11.818], [7.236, 1.981, 5.852], [2.794, 10.474, 6.516], [9.833, 9.723, 6.263], [7.792, 6.409, 5.413], [8.139, 0.072, 12.808], [7.304, 1.378, 13.342], [3.943, 6.858, 6.624], [9.917, 1.124, 10.165], [7.516, 4.09, 9.036], [9.712, 0.395, 12.666], [2.828, 7.73, 5.81], [3.059, 2.506, 7.639], [2.815, 0.906, 7.868], [9.272, 7.344, 11.857], [10.464, 7.023, 15.39], [1.289, 5.158, 19.631], [9.97, 5.032, 17.41], [2.092, 8.097, 20.692], [0.53, 5.652, 23.969], [7.443, 2.738, 18.332], [10.179, 4.045, 19.108], [6.25, 0.349, 14.868], [2.281, 8.316, 22.864], [7.528, 5.653, 23.969], [10.134, 9.937, 16.125], [2.215, 7.958, 16.217], [7.53, 6.905, 22.386], [5.912, 0.738, 19.353], [9.279, 8.316, 22.867], [5.813, 2.92, 20.798], [7.527, 4.181, 22.581], [5.776, 3.065, 22.871], [0.528, 9.431, 22.582], [9.277, 4.505, 24.396], [7.53, 0.4, 23.975], [7.527, 1.654, 22.394], [8.514, 0.282, 19.508], [0.529, 0.399, 23.976], [5.783, 9.753, 24.397], [2.279, 4.503, 24.399], [3.089, 4.501, 18.987], [0.326, 2.348, 18.187], [7.532, 9.434, 22.578], [5.732, 8.428, 20.724], [7.576, 9.088, 20.027], [9.608, 2.738, 15.197], [5.774, 1.697, 24.348], [6.787, 5.834, 14.834], [2.277, 6.945, 24.337], [0.281, 6.941, 20.248], [5.779, 6.948, 24.339], [4.028, 5.652, 23.967], [3.773, 9.279, 16.116], [4.025, 4.179, 22.579], [9.277, 9.751, 24.4], [9.28, 1.695, 24.348], [0.937, 6.348, 16.987], [9.349, 8.404, 20.764], [5.762, 1.71, 17.496], [2.276, 1.693, 24.35], [0.791, 8.848, 15.061], [5.776, 4.507, 24.393], [4.166, 1.649, 20.267], [4.036, 6.149, 19.404], [3.376, 10.388, 19.939], [2.277, 3.062, 22.874], [0.528, 6.904, 22.384], [4.029, 6.905, 22.384], [2.281, 9.75, 24.394], [5.104, 9.074, 14.668], [9.281, 6.946, 24.341], [4.285, 8.672, 17.928], [0.461, 7.618, 18.402], [0.528, 1.652, 22.392], [2.644, 2.97, 20.504], [4.461, 0.705, 16.235], [9.277, 3.064, 22.873], [3.913, 8.313, 19.804], [4.026, 1.653, 22.392], [5.782, 8.316, 22.865], [9.312, 5.625, 20.09], [4.031, 0.4, 23.975], [4.033, 9.432, 22.581], [9.192, 2.939, 20.642], [7.528, 1.914, 20.162], [0.529, 4.179, 22.582], [8.022, 5.139, 12.332], [7.504, 7.814, 18.699], [3.187, 9.641, 12.556], [1.66, 0.327, 11.48], [9.102, 1.37, 16.851], [5.473, 4.122, 12.884], [0.701, 0.252, 20.016], [7.024, 0.032, 16.64], [1.395, 6.657, 11.7], [1.71, 2.726, 15.5], [2.389, 4.861, 17.15], [8.006, 7.798, 16.222], [5.904, 6.531, 13.125], [6.705, 5.586, 20.054], [6.435, 2.322, 15.683], [4.284, 2.81, 18.416], [7.753, 3.682, 14.199], [2.394, 10.149, 14.774]]}, "run_times": ["melt and quench of 2 cells with the learned potential PET-MAD, 64 runs (162 atoms): 2,928 to 5,736 s each on 4 vCPUs (AMD EPYC, Intel Xeon).", "r²SCAN relaxation, 128 runs (162 atoms): 255 to 2,929 s each on 16 vCPUs (AMD EPYC, Intel Xeon).", "HSE06 single point, 4 runs (162 atoms): 498 to 577 s each on 16 vCPUs (AMD EPYC)."]}